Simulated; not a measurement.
{"formula": "CrP2O6", "space_group": "C2/c", "property": "refractive index and optical absorption", "method": {"name": "r²SCAN+U by independent particles, moved to HSE06's gap, without excitons, local fields, phonons or spin–orbit coupling", "program": "dft", "known_error": "We have no test on magnets, and in our tests on 54 other crystals with direct gaps over 1.2 eV, it missed the refractive index measured below the gap by 3% on average."}, "notes": ["In a magnet one shift for all transitions is crude, and those within an ion's own shell, which colour many such crystals, are missing.", "The onsets share the error of HSE06's gap. In our tests on 44 magnetic insulators of 3d metals, HSE06 missed the measured gap, mostly an edge of absorption, by 0.7 eV on average, and was usually too wide.", "The remaining notes are on the crystal's structure and ground state.", "In our tests on oxides, the gap in r²SCAN with a U missed measured ones by 0.5 eV on average, and was about as often too wide as too narrow.", "r²SCAN+U can choose the wrong magnetic order, or give one to a crystal that really has none."], "values": {"refractive_index_at_long_wavelengths": 1.6, "electronic_permittivity": 2.56, "refractive_index_at_589_nm": 1.61, "refractive_index_at_589_nm_by_polarisation": {"at 45° from a": 1.6, "along b": 1.61, "at 14° from c": 1.63}, "birefringence_at_long_wavelengths": 0.032, "birefringence_at_589_nm": 0.032, "abbe_number": 71, "onset_of_direct_absorption_at_1_per_μm_eV": 4.76, "onset_above_band_gap_eV": 0.54, "onset_of_direct_absorption_at_10_per_μm_eV": 7.38, "direct_absorption_at_589_nm_per_μm": 0, "efficiency_of_an_ideal_solar_cell_0.5_μm_thick_by_direct_absorption_percent": 0.0}, "structure": {"cell": {"a": 13.12, "b": 8.218, "c": 9.887, "beta": 120.24}, "sites": [["Cr", "4c", 0.25, 0.25, 0], ["Cr", "4e", 0, 0.5541, 0.25], ["P", "8f", 0.0102, 0.2391, 0.4777], ["P", "8f", 0.1855, 0.0023, 0.1933], ["O", "8f", 0.0334, 0.2636, 0.9094], ["O", "8f", 0.037, 0.3819, 0.4108], ["O", "8f", 0.0816, 0.1257, 0.1624], ["O", "8f", 0.1252, 0.1276, 0.5546], ["O", "8f", 0.2236, 0.4127, 0.8301], ["O", "8f", 0.226, 0.0718, 0.8478]], "relaxed_in": "r²SCAN+U (U = 1 eV on Cr)", "starting_structure": "a calculated one from the Materials Project"}, "ground_state": {"method": "r²SCAN+U", "program": "dft", "energy_above_hull_meV_per_atom": 50, "magnetic_order": "ferrimagnetic"}, "notes_on_the_results": {"notes": ["Every transition is moved up by 1.90 eV, which makes the least direct gap 4.22 eV, as in HSE06. That is also its band gap.", "The transition across r²SCAN+U's least direct gap, at Γ, is forbidden or nearly so: its Kane energy 2|p|²/m is under 0.01 eV. No transition at that point up to 3.0 eV higher has a mean Kane energy of 1 eV.", "Direct absorption that is under 1 per μm, but can still matter in a thick piece, begins at the least direct gap of 4.22 eV.", "Some polarisation reaches 1 per μm at 4.53 eV, and each has done so by 5.19 eV. But they don't all reach it at once until 6.55 eV.", "Up to 11 eV, the mean ε₂, smoothed by 0.1 eV, has peaks of 0.21 at 6.5 eV, 0.39 at 7.4 eV, 0.84 at 8.3 eV and 2.0 at 10.3 eV.", "The remaining notes are on the crystal's structure and ground state.", "Its opposed Cr moments are equal, as in an antiferromagnet, and it counts as ferrimagnetic only because no symmetry relates their sites."]}, "run_times": {"this_property": ["HSE06 single point with band energies (36 atoms, 16 k-points, bands at 5 k-points, spin-polarised): 53 s on 16 vCPUs (AMD EPYC).", "r²SCAN+U single point with independent-particle optics (36 atoms, 96 k-points, 48-point k-mesh for the optics, 242 bands, k·p interpolation between the k-points, spin-polarised): 75 s on 16 vCPUs (AMD EPYC).", "r²SCAN+U single point with independent-particle optics (36 atoms, 96 k-points, 1 k-point for the optics, 70 empty bands, spin-polarised): 78 s on 16 vCPUs (AMD EPYC).", "Together these used 55 vCPU-minutes."]}}